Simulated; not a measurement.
{"formula": "Cs4BiH", "space_group": "C2/c", "property": "relaxed structure and formation energy", "method": {"name": "r²SCAN+rVV10", "program": "dft"}, "notes": ["The values with spin–orbit coupling rest on a further run, with no atom moved. All the others leave it out.", "The hull is built from a list of measured and predicted phases of these elements, in the same method. Most of those were relaxed by a learned potential and then loosely by DFT, which in a few left the potential's cell as it was.", "Without spin–orbit coupling, which lowers free atoms of Tl, Pb, Bi and Po, the cohesive energy is too high.", "A label such as Cs1 counts that element's sites, in the structure's order.", "The formation energy is relative to bcc Cs, rhombohedral Bi and H₂ molecules.", "Our list of phases has no other structure of this formula, so none was compared.", "Without spin–orbit coupling, the gap in r²SCAN+rVV10 of a compound of Pb, Bi or Po can be far wider than the real one, as it is in PbTe and Bi₂Te₃.", "With spin–orbit coupling a gap in r²SCAN+rVV10 is usually too narrow, so it needn't be nearer the real one than the gap without."], "values": {"formation_energy_eV_per_atom": -0.409, "energy_above_hull_meV_per_atom": 50, "cohesive_energy_eV_per_atom": 1.74, "band_gap_eV": 0.86, "gap_is_direct": false, "least_direct_gap_eV": 1.05, "density_g_per_cm3": 4.56, "volume_Å3_per_atom": 45.03, "magnetic_order": "none", "formation_energy_with_spin_orbit_eV_per_atom": -0.407, "band_gap_with_spin_orbit_eV": 0.65, "least_direct_gap_with_spin_orbit_eV": 0.72, "dimensions_of_bonding": 3, "is_polar": false, "nearest_neighbours_Å": {"Cs–H": 3.12, "Cs–Bi": 3.84}, "neighbours": {"Cs1": "2 H at 3.12 and 3.17 Å (69° apart) and 2 Bi at 3.84 and 3.85 Å (Bi–Cs–Bi 109°)", "Cs2": "2 H at 3.51 and 3.73 Å, 7 Cs at 3.93 to 4.28 Å and 3 Bi (1 at 3.95, 1 at 4.08 and 1 at 4.29 Å)", "Bi": "10 Cs at 3.84 to 4.29 Å", "H": "8 Cs at 3.12 to 3.73 Å [HCs₈ square antiprism]"}, "lowest_mixture_of_other_formulas": [{"formula": "Cs3Bi", "space_group": "Fm-3m", "share_of_atoms": 0.667, "formation_energy_eV_per_atom": -0.538, "structure_is_from": "the Materials Project"}, {"formula": "CsH", "space_group": "Pm-3m", "share_of_atoms": 0.333, "formation_energy_eV_per_atom": -0.3, "structure_is_from": "the Materials Project"}], "energy_above_that_mixture_meV_per_atom": 50}, "structure": {"cell": {"a": 10.201, "b": 15.608, "c": 7.1, "beta": 107.07}, "sites": [["Cs", "8f", 0.1071, 0.1521, 0.0566], ["Cs", "8f", 0.2009, 0.4234, 0.3521], ["Bi", "4e", 0, 0.6428, 0.25], ["H", "4e", 0, -0.0063, 0.25]], "relaxed_in": "r²SCAN+rVV10", "before_relaxation": {"source": "a calculated one from the Alexandria database", "space_group": "C2/c", "cell": {"a": 10.388, "b": 15.717, "c": 7.768, "beta": 105.45}, "sites": [["Cs", "8f", 0.1081, 0.1505, 0.0325], ["Cs", "8f", 0.1951, 0.4232, 0.403], ["Bi", "4e", 0, 0.6431, 0.25], ["H", "4e", 0, 0.0022, 0.25]]}}, "notes_on_the_results": {"notes": ["DFT reaches this structure both by itself and after a learned potential has taken the relaxation's first steps. No distortion of lower symmetry was looked for, except any that an order of spins or orbitals brings, so the crystal may be unstable against one.", "The CsH in the mixture lies 7 meV per atom below a measured form, which is in space group Fm-3m (COD 9008622).", "No moments survive from a start with parallel spins.", "The band gap is indirect, from a point near k = (0.33, 0, 0.18) to Γ. The least direct gap lies at a point near k = (0.08, 0, 0.03). Here k is in the reciprocal axes of the conventional cell.", "Spin–orbit coupling changes the gap by at most a third, and on average narrows the direct gaps by under a third of the least one, so the bands are taken not to be inverted by it."], "on_the_method": {"known_error": "On compounds with a large volume per atom in our tests, it missed measured formation enthalpies by 0.06 eV per atom and volumes by 1.7% on average. Its competing phases and elements may have used any of our builds. Put on one zero, their energies agreed within 0.13 meV per atom in nine of ten, but about one magnetic run in fifty ended in another state."}}, "run_times": {"relaxation_and_ground_state": ["The learned potential PET-MAD, first guess at the structure, which DFT may not use (12 atoms): 16 s on 4 vCPUs (AMD EPYC).", "r²SCAN+rVV10 single point, 3 runs (12 atoms): from 26 s (24 k-points) to 42 s (16 k-points, spin-polarised) on 4 vCPUs (Intel Xeon), summing to 99 s.", "r²SCAN+rVV10 relaxation, 4 runs (12 atoms): from 8 s (24 k-points, 2 steps) to 18 s (80 k-points, 2 steps) on 16 vCPUs (Intel Xeon), summing to 55 s.", "r²SCAN+rVV10 single point with band energies, 3 runs (12 atoms, 54 k-points): from 7 s (bands at 16 k-points) to 16 s (bands at 98 k-points) on 16 vCPUs, summing to 33 s.", "r²SCAN+rVV10+SOC single point with band energies, 2 runs (12 atoms, 24 k-points): 24 s (bands at 14 k-points) and 27 s (with a search for the band edges over many further k-points) on 16 vCPUs (Intel Xeon).", "Together these used 45 vCPU-minutes."]}}